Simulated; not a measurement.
{"formula": "Pu2Br3Cl", "space_group": "C2/m", "property": "band gap", "method": {"name": "HSE06, without phonons or spin–orbit coupling", "program": "dft", "known_error": "We have no test on such magnets, and in our tests on four magnetic dioxides of actinides HSE06 missed the measured gap by 0.3 eV on average."}, "notes": ["The least direct gap is taken within one spin.", "HSE06 with spin–orbit coupling isn't set up here for magnets.", "Spin–orbit coupling, which is left out, splits a partly filled f shell, and may change this gap markedly.", "Coordinates of k are in the reciprocal axes of the conventional cell.", "The remaining notes are on the crystal's structure and ground state.", "A partly filled 5f shell has several states in r²SCAN, and a calculation can end in one that is up to 0.1 eV per atom above the lowest, with another gap and another ranking of the magnetic orders. In our tests, r²SCAN's volumes for metals with moments on plutonium ran from 6% too small to 10% too large. In our tests, r²SCAN put plutonium's dihalides, Pu₂Cl₅ and Pu₂Br₅ 50 to 150 meV per atom below mixtures of the metal and the trihalide. That is doubtful, since a study of the phase diagram of Pu and PuCl₃ found no lower chloride (Los Alamos report LADC-5728).", "The ground state's moments on plutonium are the spins alone, without the orbital moments that spin–orbit coupling brings. The real moments on plutonium, and their order, may be quite different, and in many such metals they vanish.", "DFT can miss strong correlation in the 5f bands of plutonium, so the real states at the Fermi level may be quite different.", "Without a U, r²SCAN+rVV10 can turn an insulating oxide or halide with moments into a metal.", "r²SCAN+rVV10 can give a metal moments that are too large, or that the real one lacks, and can choose the wrong order."], "caution": "The crystal's structure or ground state is in some doubt; see the notes after the results.", "values": {"band_gap_eV": 1.12, "gap_type": "indirect", "valence_top_at": "Γ", "conduction_bottom_at": "zone-boundary point k = (1, 0, 0)", "least_direct_gap_eV": 1.15, "least_direct_gap_at": "zone-boundary point k = (1, 0, 0)", "band_gap_with_spin_orbit_eV": null}, "structure": {"cell": {"a": 16.781, "b": 4.514, "c": 11.106, "beta": 115.17}, "sites": [["Pu", "4i", 0.111, 0, 0.4214], ["Pu", "4i", 0.3559, 0, 0.1664], ["Br", "4i", 0.1581, 0, 0.0213], ["Br", "4i", 0.2824, 0, 0.3887], ["Br", "4i", 0.4475, 0, 0.7771], ["Cl", "4i", 0.0752, 0, 0.6581]], "relaxed_in": "r²SCAN+rVV10", "starting_structure": "a calculated one from the Alexandria database"}, "ground_state": {"method": "r²SCAN+rVV10", "program": "dft", "energy_above_hull_meV_per_atom": 32, "band_gap_eV": 0.0, "band_gap_with_spin_orbit_eV": 0.0, "magnetic_order": "ferromagnetic"}, "notes_on_the_results": {"notes": ["Both edges belong to the majority spin.", "The structure was relaxed as a metal's, since r²SCAN+rVV10 leaves it no gap.", "The remaining notes are on the crystal's structure and ground state.", "Spin–orbit coupling takes the ground state's density of states at the Fermi level from 0.12 to 0.56 per eV per atom. So large a change may come from a sharp peak, and is then unreliable."]}, "run_times": {"this_property": ["HSE06 single point with band energies, 2 runs (12 atoms, 54 k-points, bands at 5 k-points, spin-polarised): 8.3 to 9.0 min each on 32 vCPUs (Intel Xeon).", "PBEsol+U single point, 2 runs (12 atoms, 12 k-points, spin-polarised): 41 to 68 s each on 4 vCPUs (Intel Xeon).", "PBEsol+U search for the lowest filling of the orbitals (12 atoms, 12 k-points, spin-polarised, light settings): 2.8 min on 4 vCPUs (Intel Xeon).", "Together these used 9.5 vCPU-hours."]}}